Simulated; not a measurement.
{"formula": "ScSi", "space_group": "Pnma", "property": "optical response and colour of a metal", "method": {"name": "r²SCAN", "program": "dft", "known_error": "In our tests on 21 metals, its reflectance near 633 nm missed the measured one by 4 percentage points in the median, but by 19 to 28 in copper, TiN and AuAl₂, and in an earlier test by 38 in VN."}, "notes": ["The spectrum is that of independent particles, without local fields or spin–orbit coupling. The free electrons' damping isn't calculated, but taken as 0.1 eV. The transitions between bands are smeared by 0.1 eV, and their lifetimes, which would smooth peaks and dips, are left out.", "A reflectance is a flat surface's at normal incidence, and the colour is that of its mirror reflection in daylight. They and ε are means over polarisations. The film is free-standing and has that mean ε, and the sunlight is AM1.5G. The sphere is far smaller than the wavelength, and a value for a range is a mean over photon energy. The dip is the lowest clear local minimum from 390 to 750 nm, and its place is only rough.", "The lowest plasmon is taken as the first energy at which ε₁ rises through zero with an ε₂ under 2, or under 5 if that zero is sharp. The strongest peak of energy loss can lie far higher. Over 8 eV ε₁ often grazes zero, so the plasmon can be many eV wide, and another zero could have counted. Its energy hasn't been tested against measurement."], "structure": {"cell": {"a": 7.393, "b": 3.662, "c": 5.336}, "sites": [["Sc", "4c", 0.1803, 0.25, 0.1178], ["Si", "4c", 0.0396, 0.25, 0.6368]], "relaxed_in": "r²SCAN", "starting_structure": "a calculated one from the Alexandria database"}, "values": {"unscreened_plasma_energy_of_free_electrons_eV": 3.71, "least_unscreened_plasma_energy_over_polarisations_eV": 2.31, "polarisation_of_plasmon_and_onset": "along b", "lowest_plasmon_eV": 16.2, "interband_onset_eV": null, "reflectance_percent": {"450 nm": 42, "550 nm": 43, "633 nm": 45, "650 nm": 45}, "permittivity_at_633_nm": {"ε1": 5.7, "ε2": 16}, "dip_in_reflectance": {"wavelength_nm": 440, "reflectance_percent": 42}, "interband_ε2": {"0.5 eV": 17, "0.75 eV": 30, "1 eV": 29, "1.25 eV": 15, "1.5 eV": 14, "2 eV": 16, "3 eV": 15, "5 eV": 10}, "colour_CIELAB": {"L*": 72, "a*": 1, "b*": 0, "C*": 1}, "sunlight_absorbed_by_an_opaque_piece_percent": 50, "daylight_through_a_10_nm_film_percent": 29, "width_of_hyperbolic_range_eV": 0.18, "absorption_of_a_small_sphere_in_water_um2_per_um3": {"400 to 700 nm": 14, "700 to 1350 nm": 6.7}, "mean_interband_ε2_from_800_to_2500_nm": 22}, "ground_state": {"method": "r²SCAN", "program": "dft", "energy_above_hull_meV_per_atom": 6, "magnetic_order": "none"}, "notes_on_the_results": {"notes": ["The free electrons' plasma energy is 3.71 eV (2.3 along a, 5.3 along b and 2.7 along c). The plasmon is given for light polarised along b, where the crystal conducts best. That polarisation's ε₁ first rises through zero at 1.45 eV, but with an ε₂ of 14 that is too damped to count as a plasmon. The lowest zero that is sharp, or has little loss, is the plasmon at 16.20 eV.", "Up to 8 eV, the mean ε₂ of the transitions between bands has a local peak of 37 at 0.9 eV. For light polarised along b, the ε₂ of the transitions between bands is already over 1 at 0.3 eV, the lowest energy that is looked at, so no onset is given. A clear window, in which it stays under 1 just above the plasmon, is looked for only where the plasmon lies under 5 eV.", "At 633 nm, by axis, ε is 10 + 21i along a, 3.5 + 11i along b and 3.5 + 16i along c. Depending on the polarisation, it reflects 49% along a, 39% along b and 46% along c, a contrast of 10 points.", "The absorption of a small sphere of it in water has no strong, clear peak between 0.5 and 5 eV, but rises to 45 μm² per μm³ by 5 eV. The sphere's plasmon needs ε₁ near −3.5 and a small ε₂.", "From 0.51 eV to 0.69 eV the crystal is hyperbolic: ε₁ is negative for one polarisation and positive for another, and in both larger in size than ε₂. The loss matters least at 0.60 eV, where ε is 24 + 18i along a, −59 + 27i along b and 33 + 33i along c. Its lower end is set by the positive ε₁, and just beyond it ε is 15 + 15i along a. Its upper end is set by the positive ε₁, and just beyond it ε is 25 + 26i along a.", "The remaining notes are on the crystal's structure and ground state.", "The crystal lies 6 meV per atom above another structure of this formula, one from the Materials Project in space group Cmcm."]}, "run_times": {"this_property": ["r²SCAN single point with independent-particle optics (8 atoms, 400 k-points, 63 empty bands): 8.0 min on 4 vCPUs (AMD EPYC)."]}}